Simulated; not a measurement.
{"formula": "WMoTe3Se", "space_group": "P-6m2", "property": "refractive index and optical absorption", "method": {"name": "r²SCAN+rVV10 by independent particles, moved to HSE06's gap, without excitons, local fields, phonons or spin–orbit coupling", "program": "dft", "known_error": "In our test on PbTe, whose gap spin–orbit coupling nearly closes, this method falsely made it a solar cell of 28% efficiency."}, "notes": ["The remaining notes are on the crystal's structure and ground state.", "With spin–orbit coupling a gap in r²SCAN+rVV10 is usually too narrow, so it needn't be nearer the real one than the gap without."], "caution": "Some of these results are doubtful; see the notes after them.", "structure": {"cell": {"a": 3.478, "c": 27.853}, "sites": [["W", "2g", 0, 0, 0.2429], ["Mo", "1c", "1/3", "2/3", 0], ["Mo", "1d", "1/3", "2/3", 0.5], ["Te", "2g", 0, 0, 0.4347], ["Te", "2h", "1/3", "2/3", 0.1774], ["Te", "2h", "1/3", "2/3", 0.3083], ["Se", "2g", 0, 0, 0.0576]], "relaxed_in": "r²SCAN+rVV10", "starting_structure": "a calculated one from the Alexandria database"}, "values": {"refractive_index_at_long_wavelengths": 3.87, "electronic_permittivity": 15.0, "refractive_index_at_589_nm": 4.41, "refractive_index_at_589_nm_by_polarisation": {"across c": 4.65, "along c": 3.98}, "birefringence_at_long_wavelengths": 0.793, "birefringence_at_589_nm": 0.663, "abbe_number": null, "onset_of_direct_absorption_at_1_per_μm_eV": 1.31, "onset_above_band_gap_eV": 0.93, "onset_of_direct_absorption_at_10_per_μm_eV": 1.61, "direct_absorption_at_589_nm_per_μm": 26, "efficiency_of_an_ideal_solar_cell_0.5_μm_thick_by_direct_absorption_percent": 4.3}, "ground_state": {"method": "r²SCAN+rVV10", "program": "dft", "energy_above_hull_meV_per_atom": 51, "magnetic_order": "none"}, "notes_on_the_results": {"notes": ["Spin–orbit coupling takes much of HSE06's gap, so this spectrum, which lacks it, may be far from the real one.", "Every transition is moved up by 0.19 eV, which makes the least direct gap 0.38 eV, as in HSE06. That is also its band gap.", "The transition across r²SCAN+rVV10's least direct gap, at K, is forbidden or nearly so: its Kane energy 2|p|²/m is under 0.01 eV. The first transition at that point whose mean Kane energy is 1 eV or more lies 0.95 eV higher.", "Direct absorption that is under 1 per μm, but can still matter in a thick piece, begins at the least direct gap of 0.38 eV.", "Some polarisation reaches 1 per μm at 1.31 eV, and at 1.64 eV all of them do, a spread of 0.33 eV. By axis, it is first reached at 1.31 eV across c and 1.64 eV along c.", "Up to 7 eV, the mean ε₂, smoothed by 0.1 eV, has peaks of 16 at 2.7 eV and 18 at 4.3 eV.", "Light of 589 nm lies above the direct gap, so the index there is the real part of a complex one, which we haven't tested and which can change fast with the wavelength. The mean index doesn't rise from 656 nm to 486, where it is 4.60 and 4.19, so it has no Abbe number.", "Sunlight (AM1.5G) offers 67.1 mA/cm² above the band gap of 0.38 eV, of which a film 500 nm thick on a mirror, with no reflection at its front, absorbs 36.7. With only the radiative loss of a perfect absorber with that gap, a film's efficiency would be 4.3%. That is as uncertain as the absorption near the edge.", "The shift exceeds the gap that it corrects, so the strength of the absorption near the edge is uncertain. Local fields would lower the index and the absorption most for light polarised perpendicular to its layers. In our tests on four layered semiconductors, that index less the one within the layers was 0.2 to 0.6 too high, so a large birefringence may be half the real one, and a small one many times too small or of the wrong sign. If p, d or f levels of W and Te form a band edge, spin–orbit coupling mixes them, which can brighten a weak or forbidden transition, though not one that parity forbids, and can shrink the spread between polarisations.", "Spin–orbit coupling, which is left out, narrows the least direct gap by 0.33 eV, and may move the onsets by as much. A solar cell's efficiency could be far from this one.", "Spin–orbit coupling may invert these bands, which would make this spectrum's edge false.", "The onsets share the error of HSE06's gap. In our tests on 27 semiconductors to which it gave under 1 eV, HSE06 missed the measured gap by 0.2 eV on average.", "The remaining notes are on the crystal's structure and ground state.", "In r²SCAN+rVV10, a gap as narrow as this crystal's is often half the real one, or less."]}, "run_times": {"this_property": ["HSE06 single point with band energies, 2 runs (12 atoms, 64 k-points): 45 s (bands at 4 k-points) and 59 s (bands at 3 k-points) on 16 vCPUs.", "HSE06 single point (12 atoms, 64 k-points): 32 s on 16 vCPUs (AMD EPYC).", "r²SCAN+rVV10 single point with independent-particle optics (12 atoms, 200 k-points, 166 bands, k·p interpolation between the k-points): 3.4 min on 4 vCPUs (Intel Xeon).", "r²SCAN+rVV10 single point with independent-particle optics (12 atoms, 200 k-points, 1 k-point for the optics, 36 empty bands): 1.8 min on 4 vCPUs (Intel Xeon).", "Together these used 57 vCPU-minutes."]}}